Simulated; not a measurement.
{"formula": "KAuZrTe3", "space_group": "P2_1/m", "property": "Bader charges", "method": {"name": "r²SCAN+rVV10, with Bader's analysis of the density", "program": "our DFT code", "known_error": "In our tests on over 100 crystals, our DFT code's and VASP's mean charges of an element differed by 0.01 e in the median, and by about 0.3 e at most, in perchlorates, where our DFT code's match a calculation with all the electrons."}, "notes": ["Sites are numbered by element in the order of the structure's list, and are given only where an element's atoms differ by 0.05 e or more.", "A Bader charge is not an oxidation state: in a salt it's usually smaller, and in an alloy it also counts how the atoms share the space.", "Our own script averages the atoms' charges, and gives any maximum of the density on a bond between two like atoms of a non-metal or metalloid to those atoms.", "The values leave out spin–orbit coupling.", "The remaining notes are on the crystal's structure and ground state.", "Without spin–orbit coupling, a narrow gap in r²SCAN+rVV10 of a compound of Sb, Te, Hg or Tl can be too wide as well as too narrow."], "structure": {"cell": {"a": 8.635, "b": 4.175, "c": 10.71, "beta": 110.66}, "sites": [["K", "2e", 0.2402, 0.25, 0.2092], ["Au", "2e", 0.4159, 0.25, 0.8918], ["Zr", "2e", 0.7981, 0.25, 0.3262], ["Te", "2e", 0.4212, 0.25, 0.64], ["Te", "2e", 0.7713, 0.25, 0.0545], ["Te", "2e", 0.9441, 0.25, 0.626]], "relaxed_in": "r²SCAN+rVV10", "starting_structure": "a calculated one from the Alexandria database"}, "values": {"mean_charges_e": {"K": 0.79, "Au": -0.37, "Zr": 1.81, "Te": -0.75}, "charges_of_unlike_sites_e": {"Te1": -0.71, "Te2": -0.5, "Te3": -1.03}, "mean_basin_volumes_Å3": {"K": 21.4, "Au": 24.2, "Zr": 14.8, "Te": 40.1}}, "ground_state": {"method": "r²SCAN+rVV10", "program": "our DFT code", "energy_above_hull_meV_per_atom": 0, "magnetic_order": "none"}, "run_times": {"this_property": ["Our DFT code, r²SCAN+rVV10 single point with Bader charges (12 atoms, 240 k-points): 17 s on 16 vCPUs (AMD EPYC)."]}}